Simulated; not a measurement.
{"formula": "Ag2PdF5", "space_group": "C2/c", "property": "a calculation that gave no result", "of": {"calculation": "a fit to the energies of spin orders", "settings": {"transition": "Néel"}}, "method": {"name": "a fit to the energies of spin orders, for the crystal as relaxed in r²SCAN", "program": "The DFT code for the ground state"}, "notes": ["Those differ slightly, which adds to the error of any difference between the runs, and can by itself fail a check.", "The remaining notes are on the crystal's structure and ground state.", "r²SCAN can choose the wrong magnetic order, or give one to a crystal that really has none."], "caution": "The crystal's structure or ground state is in some doubt; see the notes after the results.", "structure": {"cell": {"a": 10.949, "b": 5.51, "c": 8.239, "beta": 112.91}, "sites": [["Ag", "8f", 0.1464, 0.4764, 0.3236], ["Pd", "4a", 0, 0, 0], ["F", "4e", 0, 0.1034, 0.25], ["F", "8f", 0.1353, 0.2506, 0.041], ["F", "8f", 0.1431, 0.2419, 0.5992]], "relaxed_in": "r²SCAN", "starting_structure": "a calculated one from the Alexandria database"}, "ground_state": {"method": "r²SCAN", "program": "dft", "energy_above_hull_meV_per_atom": 0, "magnetic_order": "antiferromagnetic"}, "notes_on_the_results": {"notes": ["The calculation in r²SCAN gave no ordering temperature. The couplings were to be fitted to the energies of collinear orders. 16 runs were made, in cells of up to 32 atoms, of which 10 are left out, for moments that changed their sizes or directions. The k-meshes have 24 to 48 points. That leaves too few to fix the couplings, so there are no values. Spins that turn over or change size with their order don't follow a Heisenberg model.", "The remaining notes are on the crystal's structure and ground state.", "Without a U, the gap in r²SCAN of a compound with moments on an open d shell can be several times too narrow."]}, "run_times": {"this_calculation": ["r²SCAN single point, 16 runs (spin-polarised): from 8 s to 40 s (both of those: 32 atoms, 24 k-points) on 16 vCPUs (AMD EPYC), summing to 4.6 min.", "r²SCAN single point, 2 runs (16 atoms, 48 k-points, spin-polarised): 18 s each on 4 vCPUs (AMD EPYC).", "r²SCAN single point, 6 runs (32 atoms, 24 k-points, spin-polarised): 42 to 56 s each on 16 vCPUs (AMD EPYC), summing to 4.9 min.", "Together these used 2.6 vCPU-hours."]}}